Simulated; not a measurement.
{"formula": "NaBS2", "space_group": "R-3c", "property": "phonon spectrum", "method": {"name": "harmonic phonons by finite displacements in r²SCAN", "program": "The DFT code for the forces and phonopy 4.13 for the interpolation, with our own scripts for the force constants and sums", "known_error": "In our tests of r²SCAN on insulators without moments, the highest optical frequency at Γ, without any longitudinal shift, was typically 1.3% from the measured one (91 crystals) and the entropy at 298 K 1.2% (62), with nine in ten within about 6 and 4%, but one soft polar mode was 30% too low."}, "notes": ["The force constants are from frozen waves at 4 distinct wavevectors, on a superlattice that is at least 14 Å across.", "The LO–TO splitting is from Born charges and ε∞ found by perturbation theory with r²SCAN.", "The sums over the modes are given whether or not the crystal survives to each temperature, and leave out anharmonicity and thermal expansion.", "An instability between the calculated wavevectors could be missed, as could a weak one to a uniform strain.", "The Debye temperature is that of a Debye spectrum with the same mean frequency, and can lie far from the usual one, which rests on the sound waves.", "The dispersion's lines are in the reciprocal axes of the conventional cell, and run from Γ up to the wave that doubles the primitive cell. A point with * is interpolated, which is least sure for the lowest branches, and can make a real mode imaginary. At ζ = 0 the longitudinal modes have their shift for that direction.", "Wavevectors q are in the reciprocal axes of the conventional cell. After ≡ comes the shortest equivalent one.", "The remaining notes are on the crystal's structure and ground state.", "The gap in r²SCAN is typically 20 to 30% too narrow, by our tests."], "values": {"has_imaginary_modes": false, "highest_frequency_cm-1": 968, "optical_frequencies_at_gamma_cm-1": [50, 62, 62, 75, 75, 75, 76, 82, 83, 83, 90, 90, 92, 92, 96, 96, 104, 104, 105, 106, 115, 121, 125, 125, 137, 137, 137, 138, 143, 149, 149, 157, 157, 197, 197, 203, 203, 244, 244, 247, 247, 282, 282, 321, 322, 374, 388, 416, 416, 421, 421, 430, 431, 482, 482, 482, 482, 804, 804, 889, 889, 897, 897, 908, 908, 921, 921, 951, 968], "frequencies_at_zone_boundary_cm-1": {"q = (0, 1/2, 1) ≡ (1/2, 1/2, 0)": [35, 36, 39, 54, 64, 67, 70, 73, 74, 74, 78, 86, 89, 90, 92, 96, 100, 100, 103, 106, 106, 113, 113, 115, 116, 123, 131, 133, 139, 140, 145, 146, 148, 152, 161, 164, 185, 193, 201, 203, 246, 246, 249, 249, 283, 285, 316, 316, 375, 389, 413, 416, 417, 421, 430, 431, 482, 482, 483, 483, 804, 804, 888, 894, 903, 909, 911, 917, 928, 933, 955, 956], "q = (1/2, 0, 1/2)": [39, 39, 52, 52, 67, 67, 79, 79, 80, 80, 81, 81, 86, 86, 91, 91, 93, 93, 105, 105, 108, 108, 113, 113, 119, 119, 131, 131, 139, 139, 142, 142, 150, 150, 164, 164, 192, 192, 204, 204, 245, 245, 248, 248, 283, 283, 319, 319, 384, 384, 417, 417, 420, 420, 430, 430, 482, 482, 483, 483, 804, 804, 889, 889, 911, 911, 912, 912, 915, 915, 954, 954], "q = (0, 0, 3/2) ≡ (0, 1, 1/2)": [60, 60, 60, 60, 61, 61, 73, 73, 73, 73, 78, 78, 90, 90, 94, 94, 94, 94, 115, 115, 115, 115, 115, 115, 121, 121, 121, 121, 143, 143, 143, 143, 149, 149, 163, 163, 192, 192, 192, 192, 248, 248, 248, 248, 285, 285, 312, 312, 385, 385, 416, 416, 416, 416, 431, 431, 483, 483, 483, 483, 804, 804, 907, 907, 907, 907, 915, 915, 915, 915, 946, 946]}, "dispersion_cm-1": {"(ζ, 0, 0)": {"ζ = 0": [0, 0, 0, 50, 62, 62, 75, 75, 75, 76, 82, 83, 83, 90, 90, 92, 96, 96, 102, 104, 104, 105, 106, 115, 121, 125, 128, 137, 137, 137, 138, 143, 149, 157, 157, 178, 197, 203, 203, 203, 244, 244, 247, 247, 282, 282, 321, 322, 374, 388, 416, 416, 421, 421, 430, 431, 482, 482, 482, 482, 803, 804, 889, 897, 897, 908, 908, 912, 921, 946, 951, 968], "ζ = 3/4*": [34, 42, 51, 56, 61, 62, 65, 69, 73, 77, 81, 85, 88, 90, 94, 97, 101, 101, 103, 104, 107, 112, 113, 116, 117, 122, 134, 135, 137, 139, 143, 147, 147, 150, 164, 166, 188, 189, 202, 203, 244, 244, 250, 250, 283, 285, 316, 316, 375, 389, 413, 415, 419, 420, 430, 431, 482, 482, 483, 483, 804, 804, 891, 893, 902, 906, 913, 917, 924, 940, 951, 955], "ζ = 3/2": [35, 36, 39, 54, 64, 67, 70, 73, 74, 74, 78, 86, 89, 90, 92, 96, 100, 100, 103, 106, 106, 113, 113, 115, 116, 123, 131, 133, 139, 140, 145, 146, 148, 152, 161, 164, 185, 193, 201, 203, 246, 246, 249, 249, 283, 285, 316, 316, 375, 389, 413, 416, 417, 421, 430, 431, 482, 482, 483, 483, 804, 804, 888, 894, 903, 909, 911, 917, 928, 933, 955, 956]}, "(ζ, ζ, 0)": {"ζ = 0": [0, 0, 0, 50, 62, 62, 75, 75, 75, 76, 82, 83, 83, 90, 90, 92, 96, 96, 102, 104, 104, 105, 106, 115, 121, 125, 128, 137, 137, 137, 138, 143, 149, 157, 157, 178, 197, 203, 203, 203, 244, 244, 247, 247, 282, 282, 321, 322, 374, 388, 416, 416, 421, 421, 430, 431, 482, 482, 482, 482, 803, 804, 889, 897, 897, 908, 908, 912, 921, 946, 951, 968], "ζ = 1/3*": [23, 27, 51, 56, 59, 65, 69, 70, 75, 77, 79, 84, 87, 90, 92, 96, 97, 102, 102, 104, 106, 109, 110, 115, 118, 127, 130, 131, 137, 139, 145, 146, 147, 153, 162, 166, 189, 195, 201, 203, 245, 247, 248, 249, 283, 284, 317, 319, 375, 389, 413, 416, 418, 421, 430, 431, 482, 483, 483, 483, 803, 804, 890, 893, 902, 910, 910, 917, 918, 941, 954, 959], "ζ = 1/2": [35, 36, 39, 54, 64, 67, 70, 73, 74, 74, 78, 86, 89, 90, 92, 96, 100, 100, 103, 106, 106, 113, 113, 115, 116, 123, 131, 133, 139, 140, 145, 146, 148, 152, 161, 164, 185, 193, 201, 203, 246, 246, 249, 249, 283, 285, 316, 316, 375, 389, 413, 416, 417, 421, 430, 431, 482, 482, 483, 483, 804, 804, 888, 894, 903, 909, 911, 917, 928, 933, 955, 956]}, "(0, 0, ζ)": {"ζ = 0": [0, 0, 0, 51, 62, 62, 75, 75, 76, 82, 83, 83, 85, 90, 90, 92, 92, 96, 96, 104, 104, 105, 106, 115, 125, 125, 127, 137, 137, 137, 143, 149, 149, 157, 157, 178, 197, 197, 203, 203, 244, 244, 247, 247, 282, 282, 321, 322, 378, 388, 416, 416, 421, 421, 430, 431, 482, 482, 482, 482, 803, 804, 889, 889, 897, 897, 908, 908, 921, 921, 951, 968], "ζ = 3/4*": [46, 48, 48, 57, 57, 62, 70, 70, 77, 77, 85, 86, 89, 89, 94, 94, 98, 99, 99, 104, 109, 111, 111, 119, 119, 121, 123, 137, 137, 142, 142, 144, 150, 150, 157, 172, 188, 188, 205, 205, 242, 242, 251, 251, 282, 286, 317, 318, 379, 387, 415, 415, 420, 420, 430, 431, 482, 482, 483, 483, 803, 804, 889, 889, 906, 906, 913, 913, 927, 927, 948, 955], "ζ = 3/2": [60, 60, 60, 60, 61, 61, 73, 73, 73, 73, 78, 78, 90, 90, 94, 94, 94, 94, 115, 115, 115, 115, 115, 115, 121, 121, 121, 121, 143, 143, 143, 143, 149, 149, 163, 163, 192, 192, 192, 192, 248, 248, 248, 248, 285, 285, 312, 312, 385, 385, 416, 416, 416, 416, 431, 431, 483, 483, 483, 483, 804, 804, 907, 907, 907, 907, 915, 915, 915, 915, 946, 946]}}, "density_of_states": {"bin_width_cm-1": 50, "percent_of_modes": [3, 21, 21, 7, 8, 3, 3, 3, 8, 6, 0, 0, 0, 0, 0, 0, 3, 3, 9, 3]}, "mean_frequency_cm-1": 315, "mean_frequency_by_element_cm-1": {"Na": 115, "B": 646, "S": 249}, "debye_temperature_of_the_mean_frequency_K": 604, "widest_gap_cm-1": 320, "branch_groups": [{"branches": 36, "range_cm-1": [0, 178], "kinetic_energy_percent": {"Na": 49, "S": 47}}, {"branches": 4, "range_cm-1": [185, 206], "kinetic_energy_percent": {"S": 92}}, {"branches": 4, "range_cm-1": [241, 251], "kinetic_energy_percent": {"S": 84, "B": 14}}, {"branches": 2, "range_cm-1": [281, 286], "kinetic_energy_percent": {"S": 84, "B": 15}}, {"branches": 2, "range_cm-1": [312, 322], "kinetic_energy_percent": {"S": 86, "B": 14}}, {"branches": 2, "range_cm-1": [374, 390], "kinetic_energy_percent": {"B": 83, "S": 17}}, {"branches": 4, "range_cm-1": [413, 421], "kinetic_energy_percent": {"B": 93}}, {"branches": 2, "range_cm-1": [430, 431], "kinetic_energy_percent": {"S": 100}}, {"branches": 4, "range_cm-1": [481, 483], "kinetic_energy_percent": {"S": 99}}, {"branches": 2, "range_cm-1": [803, 805], "kinetic_energy_percent": {"B": 77, "S": 23}}, {"branches": 10, "range_cm-1": [887, 968], "kinetic_energy_percent": {"B": 84, "S": 16}}], "zero_point_energy_meV_per_atom": 58.5, "vibrational_free_energy_meV_per_atom": {"50 K": 58, "100 K": 54, "200 K": 38, "298 K": 13, "600 K": -101, "1000 K": -307}, "vibrational_entropy_J_per_K_mol_atoms": {"50 K": 3.8, "100 K": 10.4, "200 K": 20.7, "298 K": 28.1, "600 K": 43.2, "1000 K": 55.4}, "isochoric_heat_capacity_J_per_K_mol_atoms": {"50 K": 6.8, "100 K": 12.3, "200 K": 17.3, "298 K": 19.8, "600 K": 23.1, "1000 K": 24.2}, "isochoric_specific_heat_at_298_K_J_per_g_K": 0.811, "mean_on_site_force_constant_N_per_m": {"Na": 20, "B": 322, "S": 201}, "rms_displacement_along_one_axis_at_298_K_Å": {"Na": 0.198, "B": 0.14, "S": 0.159}, "rms_displacement_along_one_axis_at_0_K_Å": {"Na": 0.085, "B": 0.066, "S": 0.064}, "rms_displacement_by_axis_at_298_K_Å": {"Na": {"c": 0.193, "perpendicular to c": 0.2}, "B": {"c": 0.147, "perpendicular to c": 0.136}, "S": {"c": 0.188, "perpendicular to c": 0.142}}}, "structure": {"cell": {"a": 15.09, "c": 7.475}, "sites": [["Na", "18e", 0.4624, 0, 0.25], ["B", "18e", 0.1182, 0, 0.25], ["S", "18e", 0.2354, 0, 0.25], ["S", "18e", 0.8764, 0, 0.25]], "relaxed_in": "r²SCAN", "starting_structure": "a measured one from the Crystallography Open Database"}, "ground_state": {"method": "r²SCAN", "program": "dft", "energy_above_hull_meV_per_atom": 3, "magnetic_order": "none"}, "notes_on_the_results": {"notes": ["The optical frequencies at Γ are without the shift of the longitudinal modes, which takes none above the highest.", "The zone's boundary is listed only where a wave doubles the cell. The softest mode there has 69% of its kinetic energy on S and 26% on Na, and moves the atoms mostly along c. S moves furthest."]}, "run_times": {"this_property": ["r²SCAN single point (24 atoms, 32 k-points): 28 s on 4 vCPUs (AMD EPYC).", "r²SCAN single point, 60 runs: from 7 s (24 atoms, 32 k-points) to 24 s (48 atoms, 16 k-points) on 16 vCPUs, summing to 17 min.", "r²SCAN DFPT permittivity and Born charges with their ground state (24 atoms, 32 k-points, further k-points of its own for the field's response): 36 s on 16 vCPUs (AMD EPYC).", "phonopy, phonon spectrum and thermal properties from given force constants (24 atoms): 5 s on 4 vCPUs (AMD EPYC).", "phonopy, phonon density of states from given force constants (24 atoms): 3 s on 4 vCPUs (AMD EPYC).", "phonopy, phonon dispersion from given force constants (24 atoms): 2 s on 4 vCPUs (AMD EPYC).", "Together these used 4.7 vCPU-hours."]}}